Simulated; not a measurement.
{"formula": "ZnTe", "space_group": "P6_3mc", "property": "self-trapping of a carrier as a small polaron", "of": {"carrier": "hole"}, "method": {"name": "r²SCAN+rVV10 supercell at one k-point, searched from several distortions in PBEsol, with the carrier's self-interaction avoided by taking its energy from an orbital of the distorted, neutral cell and its forces from a run with a twentieth of it", "program": "VASP 6.6.1, with our DFT code for the permittivities", "known_error": "In 34 cases in oxides and halides, of which only three were free holes, it agreed with measurement on whether a carrier traps itself."}, "notes": ["Only a few of the crystal's bonds and sites were distorted, so a trap elsewhere isn't ruled out.", "The values leave out spin–orbit coupling.", "The remaining notes are on the crystal's structure and ground state.", "A crystal with this formula and space group has been made, but this one began from another, predicted structure, and needn't have the same arrangement of atoms.", "The gap in r²SCAN+rVV10 is typically 20 to 30% too narrow, by our tests.", "With spin–orbit coupling a gap in r²SCAN+rVV10 is usually too narrow, so it needn't be nearer the real one than the gap without."], "caution": "Some of these results are doubtful; see the notes after them.", "structure": {"cell": {"a": 4.297, "c": 28.127}, "sites": [["Zn", "2a", 0, 0, 0], ["Zn", "2b", "1/3", "2/3", 0.1248], ["Zn", "2b", "1/3", "2/3", 0.3752], ["Zn", "2b", "1/3", "2/3", 0.7499], ["Te", "2a", 0, 0, 0.0936], ["Te", "2b", "1/3", "2/3", 0.2184], ["Te", "2b", "1/3", "2/3", 0.4687], ["Te", "2b", "1/3", "2/3", 0.8438]], "relaxed_in": "r²SCAN+rVV10", "starting_structure": "a guess, made by putting other elements into another crystal's structure, and relaxing or resizing it with learned potentials"}, "values": {"trapping_energy_eV": 0.0}, "ground_state": {"method": "r²SCAN+rVV10", "program": "our DFT code", "energy_above_hull_meV_per_atom": 0, "magnetic_order": "none"}, "notes_on_the_results": {"notes": ["The supercell has 112 atoms, and its images lie 11.4 Å apart. In that cell, at one mean-value k-point, away from Γ, VASP relaxed five starting distortions with PBEsol, in which none bound the hole, and then the likeliest of them with r²SCAN+rVV10. In r²SCAN+rVV10, at that k-point, the undistorted cell's highest filled orbital is 78% on Te and 22% on Zn, counting only what lies within spheres about the atoms.", "No self-trapped hole was found. From the likeliest starting structure it spread too far to count as localised in both functionals, even when the forces that it exerts on the atoms were artificially increased. So the trapping energy is given as 0. A large polaron, wider than the cell, isn't ruled out.", "A starting distortion around a single atom was calculated for Te and Zn. A lower state may have been missed, since the starting structures covered two of the four sites of Te and two of the four sites of Zn. The valence-band top is mixed with Zn's 3d levels, which r²SCAN+rVV10 puts too high. That favours a free hole, so a hole that would trap itself may have been missed.", "Another form of this crystal is 1 meV per atom lower, so this one may be unstable to a distortion that this supercell can't hold."]}, "run_times": {"this_property": ["Our DFT code, r²SCAN single point, 2 runs (16 atoms): 14 s (27 k-points) and 42 s (162 k-points) on 4 vCPUs (AMD EPYC).", "Our DFT code, r²SCAN single point with band energies (16 atoms, 27 k-points, bands at 32 k-points): 18 s on 16 vCPUs (AMD EPYC).", "Our DFT code, r²SCAN single point with band energies (16 atoms, 27 k-points, bands at 3 k-points): 12 s on 4 vCPUs (AMD EPYC).", "Our DFT code, r²SCAN DFPT Γ-point phonons, permittivity and Born charges with their ground state (16 atoms, 49 k-points, 200-point k-mesh for the density and further k-points of its own for the field's response): 2.6 min on 16 vCPUs (Intel Xeon)."]}}